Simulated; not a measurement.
{"formula": "AgCo2Se4", "space_group": "Fd-3m", "property": "band gap", "method": {"name": "HSE06, without phonons or spin–orbit coupling", "program": "dft", "known_error": "In our tests HSE06 closed several narrow gaps, of up to 0.3 eV, and an optical one of 0.75 eV. A zero can also be false where the real crystal has a lower symmetry."}, "notes": ["The calculation keeps the crystal's symmetry, so it could miss a gap that needs orbitals or charges to order, or atoms to pair."], "values": {"band_gap_eV": 0.0}, "structure": {"origin_choice": 2, "cell": {"a": 10.229}, "sites": [["Ag", "8a", 0.125, 0.125, 0.125], ["Co", "16d", 0.5, 0.5, 0.5], ["Se", "32e", 0.2678, 0.2678, 0.2678]], "relaxed_in": "r²SCAN", "starting_structure": "a calculated one, made by putting other elements into a structure from the Materials Project or the Crystallography Open Database and relaxing it with the learned potential PET-OMat"}, "ground_state": {"method": "r²SCAN", "program": "dft", "energy_above_hull_meV_per_atom": 5, "band_gap_eV": 0.0, "magnetic_order": "none"}, "run_times": {"this_property": ["HSE06 single point with band energies (14 atoms, 4×4×4 k-mesh, bands at 2 k-points): 1.8 min on 16 vCPUs (Intel Xeon).", "HSE06 single point (14 atoms, 4×4×4 k-mesh): 25 s on 16 vCPUs (AMD EPYC 9R45).", "Together these used 35 vCPU-minutes."]}}